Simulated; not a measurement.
{"formula": "Mg2Zn3", "space_group": "Cmce", "property": "electric field gradients and quadrupole couplings", "method": {"name": "r²SCAN", "program": "dft", "known_error": "In our tests on 74 crystals, 83 quadrupole couplings of various elements lay typically 10% from the measured ones, and within 25% four times in five, though small ones can be far off."}, "notes": ["The gradients are for atoms at rest. Vzz is the tensor's principal value of largest size. A coupling is the size of eQVzz/h, for the isotope's tabulated quadrupole moment Q (Stone, IAEA, INDC(NDS)-0833, 2021). A site's number counts its element's sites in the structure's order."], "caution": "Some of these results are doubtful; see the notes after them.", "structure": {"cell": {"a": 5.112, "b": 9.22, "c": 7.436}, "sites": [["Mg", "8f", 0, 0.1489, 0.4024], ["Zn", "4a", 0, 0, 0], ["Zn", "8e", 0.25, 0.39, 0.25]], "relaxed_in": "r²SCAN", "starting_structure": "a calculated one from the Alexandria database"}, "values": {"sites": {"Mg": {"Vzz_1e21_V_per_m2": -0.53, "asymmetry": 0.98, "isotope": "25Mg", "quadrupole_coupling_size_MHz": 2.56, "highest_NQR_line_MHz": 0.679}, "Zn1": {"Vzz_1e21_V_per_m2": 7.78, "asymmetry": 0.15, "Vzz_axis": "at 87° to its shortest bond (to Zn)", "isotope": "67Zn", "quadrupole_coupling_size_MHz": 23.0, "highest_NQR_line_MHz": 6.86}, "Zn2": {"Vzz_1e21_V_per_m2": -2.47, "asymmetry": 0.84, "Vzz_axis": "at 31° to its shortest bond (to Zn)", "isotope": "67Zn", "quadrupole_coupling_size_MHz": 7.28, "highest_NQR_line_MHz": 1.98}}}, "ground_state": {"method": "r²SCAN", "program": "dft", "energy_above_hull_meV_per_atom": 49, "magnetic_order": "none"}, "notes_on_the_results": {"notes": ["At Mg, a coarser mesh of k-points may change the gradient by up to a quarter, or by 0.04 × 10²¹ V/m² where it is small.", "Where the asymmetry is near 1, Vzz's sign and axis say little."]}, "run_times": {"this_property": ["r²SCAN single point with electric field gradients, 2 runs (10 atoms): 11 s (1,120 k-points) and 26 s (2,560 k-points) on 16 vCPUs (AMD EPYC)."]}}